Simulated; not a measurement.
{"formula": "Sr(BF4)2", "space_group": "P-3m1", "property": "relaxed structure and formation energy", "method": {"name": "r²SCAN+rVV10", "program": "dft", "known_error": "On layered crystals in our tests, it missed measured formation enthalpies by 0.08 eV per atom and volumes by 1.9% on average; but in 131 F-rich crystals, r²SCAN+rVV10, mostly without a U, made every volume smaller than the measured one, by 6% on average. Its competing phases and elements may have used any of our builds. Put on one zero, their energies agreed within 0.13 meV per atom in nine of ten, but about one magnetic run in fifty ended in another state."}, "notes": ["The hull is built from a list of measured and predicted phases of these elements, in the same method. Most of those were relaxed by a learned potential and then loosely by DFT, which in a few left the potential's cell as it was.", "A label such as F1 counts that element's sites, in the structure's order.", "The gap of a halide in r²SCAN+rVV10 is typically 25 to 35% too narrow, by our tests."], "caution": "Some of these results are doubtful; see the notes after them.", "values": {"formation_energy_eV_per_atom": -3.467, "energy_above_hull_meV_per_atom": 42, "cohesive_energy_eV_per_atom": 5.43, "band_gap_eV": 8.61, "gap_is_direct": false, "least_direct_gap_eV": 8.71, "density_g_per_cm3": 3.17, "volume_Å3_per_atom": 12.46, "magnetic_order": "none", "dimensions_of_bonding": 2, "is_polar": false, "nearest_neighbours_Å": {"B–F": 1.37, "Sr–F": 2.42}, "neighbours": {"Sr": "6 F at 2.42 Å [SrF₆ octahedron, angles 87 to 93°]", "B": "4 F (1 at 1.37 and 3 at 1.41 Å)", "F1": "1 B at 1.37 Å", "F2": "1 B at 1.41 Å and 1 Sr at 2.42 Å"}, "lowest_mixture_of_other_formulas": [{"formula": "BF3", "space_group": "P2_1/c", "share_of_atoms": 0.727, "formation_energy_eV_per_atom": -3.015, "structure_is_from": "the Materials Project"}, {"formula": "SrF2", "space_group": "Fm-3m", "share_of_atoms": 0.273, "formation_energy_eV_per_atom": -4.284, "structure_is_from": "the Materials Project"}], "energy_above_that_mixture_meV_per_atom": -106}, "measured": ["Measured on Sr(BF4)2 (phase not stated): formation enthalpy -921 kcal/mol (298 K).", "Measured on Sr(BF4)2 (phase not stated): formation enthalpy -3.63 eV/atom (298 K).", "Measured on SrB2F8 (Pbca): volume 11.90 Å³/atom (200 K, diffraction).", "Measured on SrB2F8 (Pbca): volume 14.03 Å³/atom (296 K, diffraction)."], "structure": {"cell": {"a": 5.799, "c": 4.705}, "sites": [["Sr", "1a", 0, 0, 0], ["B", "2d", "1/3", "2/3", 0.3863], ["F", "2d", "1/3", "2/3", 0.6772], ["F", "6i", 0.2019, 0.7981, 0.2799]], "relaxed_in": "r²SCAN+rVV10", "before_relaxation": {"source": "a calculated one from the Alexandria database", "space_group": "P-3m1", "cell": {"a": 5.892, "c": 5.417}, "sites": [["Sr", "1a", 0, 0, 0], ["B", "2d", "1/3", "2/3", 0.3355], ["F", "2d", "1/3", "2/3", 0.589], ["F", "6i", 0.2024, 0.7976, 0.2397]]}}, "notes_on_the_results": {"notes": ["DFT reaches this structure both by itself and after a learned potential has taken the relaxation's first steps. No distortion of lower symmetry was looked for, except any that an order of spins or orbitals brings, so the crystal may be unstable against one.", "In a separate calculation of its elastic constants at 0 K, a strain lowered the structure's energy, so it came out mechanically unstable. These values are for it undistorted.", "The crystal's relaxation moved far from the starting structure.", "Through its 6 F, Sr shares corners with 6 B. Through its 4 F, B shares corners with 3 Sr.", "The strongest bonds, judged by their lengths, form layers, and the shortest contact between those is F–F at 2.90 Å.", "The formation energy is relative to fcc Sr (ferromagnetic in r²SCAN+rVV10, unlike the real metal; the moments lower that metal by about 8 meV per Sr atom), α-rhombohedral B and F₂ molecules.", "The crystal lies 42 meV per atom above another structure of this formula, one built by analogy with a form of BaB₂F₈, in space group C2/m. That structure has a formation energy of −3.509 eV per atom and 11.2 Å³ per atom, and is listed with 11 atoms in its primitive cell. On its own mesh of k-points, that structure's gap is 9.3 eV in r²SCAN+rVV10.", "Another structure of this formula, in space group Pbca, lies 38 meV per atom below the crystal.", "No moments survive from a start with parallel spins.", "The band gap is indirect, from A to Γ. The least direct gap lies at Γ."]}, "run_times": {"relaxation_and_ground_state": ["The learned potential PET-MAD, first guess at the structure, which DFT may not use (11 atoms): 12 s on 4 vCPUs (AMD EPYC).", "r²SCAN+rVV10 single point, 2 runs (11 atoms, 80 k-points, spin-polarised): 7 s each on 4 vCPUs (AMD EPYC).", "r²SCAN+rVV10 relaxation, 3 runs (11 atoms): from 9 s (48 k-points, 6 steps) to 14 s (80 k-points, 10 steps) on 4 vCPUs (AMD EPYC), summing to 33 s.", "r²SCAN+rVV10 relaxation (11 atoms, 384 k-points, 2 steps): 8 s on 16 vCPUs (AMD EPYC).", "r²SCAN+rVV10 single point with band energies, 2 runs (11 atoms, 80 k-points): 6 s (bands at 12 k-points) and 10 s (bands at 68 k-points) on 4 vCPUs (AMD EPYC).", "Together these used 7.1 vCPU-minutes."]}}